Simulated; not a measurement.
{"series": "Ions by the loss of OH from MoOₙCl(OH), in the gas", "what_changes": "the number of O ligands, n", "about": "These values are gathered from the members' own records, and the series may have further members that aren't given here. A pair of members is compared in the methods that have both. The methods disagree on it if two put it in opposite orders, each by more than any stated margin, and it's otherwise too close to tell if one is within that margin. Signs are counted likewise. A percentage is null where the mean size is within the margin. Agreement between methods doesn't show that they're right.", "quantities": [{"quantity": "the threshold at 0 K of dissociative attachment, with the electron on what is lost, in eV", "methods_and_checks": ["A threshold is the least energy that an electron has to bring for the parts at rest, with no barrier or resonance calculated, and a negative one means that the step gives out energy. Single points in PySCF, in a triple-zeta basis with diffuse functions (quadruple zeta for CCSD(T)), on ωB97X-D3(BJ) structures, with a shared spin–orbit shift and, unless the value is vertical, zero-point energy. A member may never have been made. Each ion has the lowest form that any start reached. Other isomers weren't searched for, and may lie lower. Thresholds of attachment aren't checked against measurements."], "members": [{"member": "e⁻ + MoCl(OH) → MoCl + OH⁻", "ωB97M-V": 2.33, "PBE0-D3(BJ)": 2.35, "r²SCAN-D4": 2.39, "B2GP-PLYP-D3(BJ)": 2.35, "CCSD(T)": 2.31}, {"member": "e⁻ + MoOCl(OH) → MoOCl + OH⁻", "ωB97M-V": 2.86, "PBE0-D3(BJ)": 2.88, "r²SCAN-D4": 2.91, "B2GP-PLYP-D3(BJ)": 2.86, "CCSD(T)": 2.77}, {"member": "e⁻ + MoO2Cl(OH) → MoO2Cl + OH⁻", "ωB97M-V": 2.79, "PBE0-D3(BJ)": 2.94, "r²SCAN-D4": 3.05, "B2GP-PLYP-D3(BJ)": 2.95, "CCSD(T)": 2.81}], "agreement": {"margin": 0.05, "all methods": {"on_each_member's_sign": {"agree": 3, "disagree": 0}, "on_each_pair's_order": {"agree": 2, "disagree": 1}}, "PBE0-D3(BJ) against ωB97M-V": {"on_each_member's_sign": {"agree": 3, "disagree": 0}, "on_each_pair's_order": {"agree": 2, "disagree": 1}, "mean_difference": 0.0633, "mean_absolute_difference_as_percent_of_the_mean_size": 2.4, "mean_absolute_difference_in_changes_between_members_as_percent_of_their_mean_size": 24.5}, "r²SCAN-D4 against ωB97M-V": {"on_each_member's_sign": {"agree": 3, "disagree": 0}, "on_each_pair's_order": {"agree": 2, "disagree": 1}, "mean_difference": 0.123, "mean_absolute_difference_as_percent_of_the_mean_size": 4.6, "mean_absolute_difference_in_changes_between_members_as_percent_of_their_mean_size": 39.6}, "B2GP-PLYP-D3(BJ) against ωB97M-V": {"on_each_member's_sign": {"agree": 3, "disagree": 0}, "on_each_pair's_order": {"agree": 2, "disagree": 1}, "mean_difference": 0.06, "mean_absolute_difference_as_percent_of_the_mean_size": 2.3, "mean_absolute_difference_in_changes_between_members_as_percent_of_their_mean_size": 30.2}, "CCSD(T) against ωB97M-V": {"on_each_member's_sign": {"agree": 3, "disagree": 0}, "on_each_pair's_order": {"agree": 2, "disagree": 0, "too_close_to_tell": 1}, "mean_difference": -0.03, "mean_absolute_difference_as_percent_of_the_mean_size": 1.6, "mean_absolute_difference_in_changes_between_members_as_percent_of_their_mean_size": 20.8}}}, {"quantity": "the threshold at 0 K of dissociative ionisation, in eV", "methods_and_checks": ["A threshold is the least energy that an electron has to bring for the parts at rest, with no barrier or resonance calculated, and a negative one means that the step gives out energy. Single points in PySCF, in a triple-zeta basis with diffuse functions (quadruple zeta for CCSD(T)), on ωB97X-D3(BJ) structures, with a shared spin–orbit shift and, unless the value is vertical, zero-point energy. A member may never have been made. Each ion has the lowest form that any start reached. Other isomers weren't searched for, and may lie lower. The check that follows covers only the members that are marked as within it. On 16 measured thresholds of dissociative ionisation (of halomethanes, three hydrides and three carbonyls), ωB97M-V is off by a mean of 0.25 eV (2.1%), which passes the limit of 3% that was set beforehand, as do its trends."], "members": [{"member": "e⁻ + MoCl(OH) → MoCl⁺ + OH + 2 e⁻", "ωB97M-V": 12.02, "PBE0-D3(BJ)": 12.07, "r²SCAN-D4": 12.31, "B2GP-PLYP-D3(BJ)": 12.12, "CCSD(T)": 12.23}, {"member": "e⁻ + MoOCl(OH) → MoOCl⁺ + OH + 2 e⁻", "ωB97M-V": 12.83, "PBE0-D3(BJ)": 12.78, "r²SCAN-D4": 12.89, "B2GP-PLYP-D3(BJ)": 12.81, "CCSD(T)": 12.89}, {"member": "e⁻ + MoO2Cl(OH) → MoO2Cl⁺ + OH + 2 e⁻", "ωB97M-V": 13.93, "PBE0-D3(BJ)": 13.86, "r²SCAN-D4": 13.89, "B2GP-PLYP-D3(BJ)": 13.75, "CCSD(T)": 13.88}], "agreement": {"margin": 0.05, "all methods": {"on_each_member's_sign": {"agree": 3, "disagree": 0}, "on_each_pair's_order": {"agree": 3, "disagree": 0}}, "PBE0-D3(BJ) against ωB97M-V": {"on_each_member's_sign": {"agree": 3, "disagree": 0}, "on_each_pair's_order": {"agree": 3, "disagree": 0}, "mean_difference": -0.0233, "mean_absolute_difference_as_percent_of_the_mean_size": 0.4, "mean_absolute_difference_in_changes_between_members_as_percent_of_their_mean_size": 6.3}, "r²SCAN-D4 against ωB97M-V": {"on_each_member's_sign": {"agree": 3, "disagree": 0}, "on_each_pair's_order": {"agree": 3, "disagree": 0}, "mean_difference": 0.103, "mean_absolute_difference_as_percent_of_the_mean_size": 1.0, "mean_absolute_difference_in_changes_between_members_as_percent_of_their_mean_size": 17.3}, "B2GP-PLYP-D3(BJ) against ωB97M-V": {"on_each_member's_sign": {"agree": 3, "disagree": 0}, "on_each_pair's_order": {"agree": 3, "disagree": 0}, "mean_difference": -0.0333, "mean_absolute_difference_as_percent_of_the_mean_size": 0.8, "mean_absolute_difference_in_changes_between_members_as_percent_of_their_mean_size": 14.7}, "CCSD(T) against ωB97M-V": {"on_each_member's_sign": {"agree": 3, "disagree": 0}, "on_each_pair's_order": {"agree": 3, "disagree": 0}, "mean_difference": 0.0733, "mean_absolute_difference_as_percent_of_the_mean_size": 0.8, "mean_absolute_difference_in_changes_between_members_as_percent_of_their_mean_size": 13.6}}}, {"quantity": "the threshold at 0 K of dissociative attachment, with the electron on what remains, in eV", "methods_and_checks": ["A threshold is the least energy that an electron has to bring for the parts at rest, with no barrier or resonance calculated, and a negative one means that the step gives out energy. Single points in PySCF, in a triple-zeta basis with diffuse functions (quadruple zeta for CCSD(T)), on ωB97X-D3(BJ) structures, with a shared spin–orbit shift and, unless the value is vertical, zero-point energy. A member may never have been made. Each ion has the lowest form that any start reached. Other isomers weren't searched for, and may lie lower. Thresholds of attachment aren't checked against measurements."], "members": [{"member": "e⁻ + MoCl(OH) → MoCl⁻ + OH", "note": "The quintet of MoCl⁻ lies too close to its septet to be sure of its spin.", "ωB97M-V": 2.91, "PBE0-D3(BJ)": 2.79, "r²SCAN-D4": 2.83, "B2GP-PLYP-D3(BJ)": 3.01, "CCSD(T)": 2.86}, {"member": "e⁻ + MoOCl(OH) → MoOCl⁻ + OH", "note": "The methods disagree on the spin of MoOCl⁻: the quintet is lower in PBE0-D3(BJ) and r²SCAN-D4, by up to 0.12 eV. The relaxed MoOCl⁻ is taken as the triplet in every method.", "ωB97M-V": 3.04, "PBE0-D3(BJ)": 3.16, "r²SCAN-D4": 3.26, "B2GP-PLYP-D3(BJ)": 3.15, "CCSD(T)": 3.04}, {"member": "e⁻ + MoO2Cl(OH) → MoO2Cl⁻ + OH", "note": "The singlet of MoO2Cl⁻ lies too close to its triplet to be sure of its spin.", "ωB97M-V": 1.93, "PBE0-D3(BJ)": 2.04, "r²SCAN-D4": 2.34, "B2GP-PLYP-D3(BJ)": 2.4, "CCSD(T)": 2.19}], "agreement": {"margin": 0.05, "all methods": {"on_each_member's_sign": {"agree": 3, "disagree": 0}, "on_each_pair's_order": {"agree": 3, "disagree": 0}}, "PBE0-D3(BJ) against ωB97M-V": {"on_each_member's_sign": {"agree": 3, "disagree": 0}, "on_each_pair's_order": {"agree": 3, "disagree": 0}, "mean_difference": 0.0367, "mean_absolute_difference_as_percent_of_the_mean_size": 4.4, "mean_absolute_difference_in_changes_between_members_as_percent_of_their_mean_size": 21.6}, "r²SCAN-D4 against ωB97M-V": {"on_each_member's_sign": {"agree": 3, "disagree": 0}, "on_each_pair's_order": {"agree": 3, "disagree": 0}, "mean_difference": 0.183, "mean_absolute_difference_as_percent_of_the_mean_size": 9.0, "mean_absolute_difference_in_changes_between_members_as_percent_of_their_mean_size": 44.1}, "B2GP-PLYP-D3(BJ) against ωB97M-V": {"on_each_member's_sign": {"agree": 3, "disagree": 0}, "on_each_pair's_order": {"agree": 3, "disagree": 0}, "mean_difference": 0.227, "mean_absolute_difference_as_percent_of_the_mean_size": 8.6, "mean_absolute_difference_in_changes_between_members_as_percent_of_their_mean_size": 33.3}, "CCSD(T) against ωB97M-V": {"on_each_member's_sign": {"agree": 3, "disagree": 0}, "on_each_pair's_order": {"agree": 3, "disagree": 0}, "mean_difference": 0.07, "mean_absolute_difference_as_percent_of_the_mean_size": 3.9, "mean_absolute_difference_in_changes_between_members_as_percent_of_their_mean_size": 27.9}}}]}